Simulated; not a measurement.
{"formula": "La2IrPd3Sb4", "space_group": "P-4m2", "property": "Mössbauer parameters", "of": {"nucleus": "193Ir"}, "method": {"name": "r²SCAN", "program": "dft", "known_error": "These runs use's own PAW data, which differ from the ground state's."}, "notes": ["Spin–orbit coupling is left out, which can move the gradients at and beside Ir and Sb. In our tests it moved some heavy elements' by next to nothing, and Bi's in Bi₂Se₃ by over half."], "values": {"sites": {"Ir": {"isomer_shift_mm_per_s": -0.88, "quadrupole_splitting_mm_per_s": -1.7, "Vzz_1e21_V_per_m2": -11.0, "asymmetry": 0, "Vzz_axis": "along c"}}}, "structure": {"cell": {"a": 4.651, "c": 10.513}, "sites": [["La", "2g", 0, 0.5, 0.2379], ["Ir", "1a", 0, 0, 0], ["Pd", "1b", 0.5, 0.5, 0], ["Pd", "2g", 0, 0.5, 0.6276], ["Sb", "1c", 0.5, 0.5, 0.5], ["Sb", "1d", 0, 0, 0.5], ["Sb", "2g", 0, 0.5, 0.875]], "relaxed_in": "r²SCAN", "starting_structure": "a calculated one from the Alexandria database"}, "ground_state": {"method": "r²SCAN", "program": "dft", "energy_above_hull_meV_per_atom": 67, "magnetic_order": "none"}, "notes_on_the_results": {"notes": ["The parameters are for atoms at rest. Velocities are for the γ ray of 73 keV. The splitting has the sign of eQVzz, for the ground level's tabulated quadrupole moment Q of +751 mb (Stone, IAEA, INDC(NDS)-0833, 2021).", "By Löwdin's projections in the DFT code, Ir's d orbitals hold 8.26 electrons, and dxy + dx²−y² − (dxz + dyz)/2 − dz² is −0.02, with z along the axis of Vzz. These counts move charge from anions to cations, so they compare only between sites with like neighbours, and to about 0.03 electron. A positive imbalance makes Vzz more positive, but uneven p orbitals, which aren't counted, often outweigh it.", "The isomer shift is against Ir metal, from the density at the nucleus by a straight line that is fitted to the measured shifts of 7 sites. So few sites make the known error itself unsure, and five of them are complex ions, which we calculated in salts of our own choice."]}, "run_times": {"this_property": ["r²SCAN single point with electric field gradients (10 atoms, 1,690 k-points): 96 s on 4 vCPUs (Intel Xeon).", "r²SCAN single point with electric field gradients on a coarser k-mesh as a check (10 atoms, 784 k-points): 72 s on 4 vCPUs (Intel Xeon).", "r²SCAN single point (10 atoms, 384 k-points): 30 s on 4 vCPUs (AMD EPYC).", "Together these used 13 vCPU-minutes."]}}